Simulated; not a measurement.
{"formula": "Zr3Pd12Ag", "space_group": "P4/mmm", "property": "relaxed structure and formation energy", "method": {"name": "r²SCAN", "program": "dft", "known_error": "On alloys and other crystals with few anions or none in our tests, it missed measured formation enthalpies by 0.05 eV per atom and volumes by 1.5% on average. Its competing phases and elements may have used any of our builds. Put on one zero, their energies agreed within 0.13 meV per atom in nine of ten, but about one magnetic run in fifty ended in another state."}, "notes": ["A learned potential took the relaxation's first steps, and DFT finished it. No distortion of lower symmetry was looked for, except any that an order of spins or orbitals brings, so the crystal may be unstable against one.", "The hull is built from a list of measured and predicted phases of these elements, in the same method. Most of those were relaxed by a learned potential and then loosely by DFT, which in a few left the potential's cell as it was.", "In our tests the cohesive energies of 22 transition metals missed by 0.4 eV per atom on average, and a compound carries its elements' errors in proportion.", "The states at the Fermi level are averaged over about 0.1 eV.", "A label such as Zr1 counts that element's sites, in the structure's order.", "The formation energy is relative to ω-Zr (lower in r²SCAN than its usual form), fcc Pd (ferromagnetic in r²SCAN, unlike the real metal; the moments lower that metal by about 10 meV per Pd atom) and fcc Ag.", "Our list of phases has no other structure of this formula, so none was compared."], "structure": {"cell": {"a": 3.988, "c": 15.995}, "sites": [["Zr", "1a", 0, 0, 0], ["Zr", "2g", 0, 0, 0.255], ["Pd", "1c", 0.5, 0.5, 0], ["Pd", "1d", 0.5, 0.5, 0.5], ["Pd", "2h", 0.5, 0.5, 0.248], ["Pd", "4i", 0, 0.5, 0.1241], ["Pd", "4i", 0, 0.5, 0.3723], ["Ag", "1b", 0, 0, 0.5]], "relaxed_in": "r²SCAN", "before_relaxation": {"source": "a guess, made by putting other elements into another crystal's structure, and relaxing or resizing it with learned potentials", "space_group": "P4/mmm", "cell": {"a": 3.999, "c": 15.959}, "sites": [["Zr", "1a", 0, 0, 0], ["Zr", "2g", 0, 0, 0.2562], ["Pd", "1c", 0.5, 0.5, 0], ["Pd", "1d", 0.5, 0.5, 0.5], ["Pd", "2h", 0.5, 0.5, 0.2483], ["Pd", "4i", 0, 0.5, 0.124], ["Pd", "4i", 0, 0.5, 0.3729], ["Ag", "1b", 0, 0, 0.5]]}}, "values": {"formation_energy_eV_per_atom": -0.669, "energy_above_hull_meV_per_atom": 0, "cohesive_energy_eV_per_atom": 4.99, "band_gap_eV": 0.0, "states_at_fermi_level_per_eV_per_atom": 0.28, "unenhanced_sommerfeld_coefficient_mJ_per_K2_per_mol_of_atoms": 0.65, "density_g_per_cm3": 10.83, "volume_Å3_per_atom": 15.9, "magnetic_order": "none", "dimensions_of_bonding": 3, "is_polar": false, "nearest_neighbours_Å": {"Zr–Pd": 2.74, "Pd–Pd": 2.81, "Pd–Ag": 2.82}, "neighbours": {"Zr1 and Zr2": "12 Pd at 2.74 to 2.89 Å [cuboctahedron]", "Pd1, Pd3 and Pd4": "8 Pd at 2.81 to 2.82 Å and 4 Zr at 2.81 to 2.89 Å [cuboctahedron]", "Pd2": "4 Ag at 2.82 Å and 8 Pd at 2.85 Å [cuboctahedron]", "Pd5": "2 Zr at 2.74 Å, 8 Pd (6 at 2.82 and 2 at 2.85 Å) and 2 Ag at 2.85 Å [cuboctahedron]", "Ag": "12 Pd (4 at 2.82 and 8 at 2.85 Å) [cuboctahedron]"}, "shortest_distances_of_other_pairs_Å": {"Zr–Ag": 3.92, "Zr–Zr": 3.99, "Ag–Ag": 3.99}, "lowest_mixture_of_other_formulas": [{"formula": "ZrPd3", "space_group": "P6_3/mmc", "share_of_atoms": 0.375, "formation_energy_eV_per_atom": -0.847, "structure_is_from": "the Materials Project"}, {"formula": "ZrPd5", "space_group": "Cmmm", "share_of_atoms": 0.375, "formation_energy_eV_per_atom": -0.617, "structure_is_by_analogy": true}, {"formula": "ZrPd5Ag2", "space_group": "I4/mmm", "share_of_atoms": 0.25, "formation_energy_eV_per_atom": -0.473, "structure_is_from": "Alexandria"}], "energy_above_that_mixture_meV_per_atom": -1}, "notes_on_the_results": {"notes": ["The relaxed crystal is itself among the listed phases, one built by analogy with a form of LiZr₃Pd₁₂.", "No lower state came from starting with parallel or opposed spins."]}, "run_times": {"relaxation_and_ground_state": ["The learned potential PET-MAD, first guess at the structure, which DFT may not use (16 atoms): 13 s on 4 vCPUs (AMD EPYC).", "r²SCAN single point, 5 runs (16 atoms): from 29 s (32 k-points, spin-polarised) to 34 s (256 k-points, light settings) on 4 vCPUs (Intel Xeon), summing to 2.7 min.", "r²SCAN single point, 7 runs: from 7 s (16 atoms, 243 k-points, spin-polarised, light settings) to 69 s (32 atoms, 100 k-points, spin-polarised, light settings) on 16 vCPUs, summing to 2.7 min.", "r²SCAN relaxation (16 atoms, 196 k-points, 5 steps): 13 s on 16 vCPUs (AMD EPYC).", "r²SCAN single point with band energies (16 atoms, 196 k-points, bands at 111 k-points): 13 s on 16 vCPUs (AMD EPYC).", "Together these used 61 vCPU-minutes."]}}